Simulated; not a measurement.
{"formula": "CaLu2S4", "space_group": "Pnma", "property": "infrared spectrum", "method": {"name": "r²SCAN, from the harmonic vibrations at Γ and the Born charges", "program": "dft", "known_error": "In our tests of r²SCAN on 200 measured infrared and Raman lines of 41 crystals, half of the frequencies were within 1.6% and nine in ten within 7%, soft ones worst, but no intensity was compared with a measurement."}, "notes": ["By symmetry, the optical modes are 14Ag + 7B1g + 14B2g + 7B3g, seen in Raman spectra alone; 13B1u + 6B2u + 13B3u, seen in infrared spectra alone; and 7Au, seen in neither.", "Only a few kinds of bond are examined in naming a mode's motion, so it may also stretch others.", "The lines are at their harmonic, transverse frequencies. Stability away from Γ wasn't calculated. Intensities are areas, averaged over directions and for a mole of the formula as it's written. A relative one has the largest as 100, and is null where symmetry forbids the line. Brackets give the direction of the field that is absorbed. Only the main shares of the kinetic energy are given.", "The remaining notes are on the crystal's structure and ground state.", "The gap in r²SCAN is typically 20 to 30% too narrow, by our tests."], "caution": "The crystal's structure or ground state is in some doubt; see the notes after the results.", "structure": {"cell": {"a": 12.756, "b": 3.824, "c": 12.949}, "sites": [["Ca", "4c", 0.1309, 0.25, 0.0841], ["Lu", "4c", 0.3522, 0.25, 0.2983], ["Lu", "4c", 0.3934, 0.25, 0.9179], ["S", "4c", 0.0317, 0.25, 0.8815], ["S", "4c", 0.2414, 0.25, 0.4739], ["S", "4c", 0.2833, 0.25, 0.7393], ["S", "4c", 0.4661, 0.25, 0.1186]], "relaxed_in": "r²SCAN", "starting_structure": "a measured one from the Crystallography Open Database"}, "values": {"infrared_active_lines": 32, "strongest_line_cm-1": 201, "its_intensity_km_per_mol": 876, "total_intensity_km_per_mol": 3306, "highest_polar_longitudinal_frequency_cm-1": 342, "lines": [{"frequency_cm-1": 40, "symmetry": "Au", "relative_intensity": null, "raman_active": false, "kinetic_energy": "Lu 77%, S 20%"}, {"frequency_cm-1": 53, "symmetry": "Ag", "relative_intensity": null, "raman_active": true, "kinetic_energy": "Lu 78%, S 16%"}, {"frequency_cm-1": 54, "symmetry": "B1g", "relative_intensity": null, "raman_active": true, "kinetic_energy": "Lu 84%"}, {"frequency_cm-1": 56, "symmetry": "B1u (∥ c)", "relative_intensity": 0, "raman_active": false, "kinetic_energy": "Lu 80%, S 15%"}, {"frequency_cm-1": 58, "symmetry": "B3g", "relative_intensity": null, "raman_active": true, "kinetic_energy": "Lu 86%"}, {"frequency_cm-1": 64, "symmetry": "B3u (∥ a)", "relative_intensity": 0, "raman_active": false, "kinetic_energy": "Lu 85%"}, {"frequency_cm-1": 64, "symmetry": "Au", "relative_intensity": null, "raman_active": false, "kinetic_energy": "Lu 88%"}, {"frequency_cm-1": 64, "symmetry": "Ag", "relative_intensity": null, "raman_active": true, "kinetic_energy": "Lu 82%"}, {"frequency_cm-1": 64, "symmetry": "B2g", "relative_intensity": null, "raman_active": true, "kinetic_energy": "Lu 87%"}, {"frequency_cm-1": 67, "symmetry": "Ag", "relative_intensity": null, "raman_active": true, "kinetic_energy": "Lu 80%"}, {"frequency_cm-1": 68, "symmetry": "B2u (∥ b)", "relative_intensity": 0, "raman_active": false, "kinetic_energy": "Lu 89%"}, {"frequency_cm-1": 74, "symmetry": "B3g", "relative_intensity": null, "raman_active": true, "kinetic_energy": "Lu 89%"}, {"frequency_cm-1": 75, "symmetry": "B1g", "relative_intensity": null, "raman_active": true, "kinetic_energy": "Lu 88%"}, {"frequency_cm-1": 75, "symmetry": "B3u (∥ a)", "relative_intensity": 0, "raman_active": false, "kinetic_energy": "Lu 77%"}, {"frequency_cm-1": 83, "symmetry": "B1u (∥ c)", "relative_intensity": 0, "raman_active": false, "kinetic_energy": "Lu 67%, S 24%"}, {"frequency_cm-1": 83, "symmetry": "B2g", "relative_intensity": null, "raman_active": true, "kinetic_energy": "Lu 85%"}, {"frequency_cm-1": 95, "symmetry": "B2g", "relative_intensity": null, "raman_active": true, "kinetic_energy": "Lu 84%"}, {"frequency_cm-1": 108, "symmetry": "B3u (∥ a)", "relative_intensity": 0, "raman_active": false, "kinetic_energy": "Lu 66%, S 19%, Ca 15%"}, {"frequency_cm-1": 108, "symmetry": "B1u (∥ c)", "relative_intensity": 0, "raman_active": false, "kinetic_energy": "Lu 93%"}, {"frequency_cm-1": 114, "symmetry": "B2g", "relative_intensity": null, "raman_active": true, "kinetic_energy": "Lu 80%"}, {"frequency_cm-1": 126, "symmetry": "Au", "relative_intensity": null, "raman_active": false, "kinetic_energy": "Ca 80%"}, {"frequency_cm-1": 126, "symmetry": "B2u (∥ b)", "relative_intensity": 2, "raman_active": false, "kinetic_energy": "Ca 68%, Lu 21%"}, {"frequency_cm-1": 127, "symmetry": "Ag", "relative_intensity": null, "raman_active": true, "kinetic_energy": "Lu 80%"}, {"frequency_cm-1": 134, "symmetry": "B3g", "relative_intensity": null, "raman_active": true, "kinetic_energy": "Ca 86%"}, {"frequency_cm-1": 135, "symmetry": "B1g", "relative_intensity": null, "raman_active": true, "kinetic_energy": "Ca 86%"}, {"frequency_cm-1": 135, "symmetry": "B1u (∥ c)", "relative_intensity": 0, "raman_active": false, "kinetic_energy": "Ca 41%, S 33%, Lu 25%"}, {"frequency_cm-1": 135, "symmetry": "B3u (∥ a)", "relative_intensity": 0, "raman_active": false, "kinetic_energy": "S 37%, Lu 35%, Ca 28%"}, {"frequency_cm-1": 159, "symmetry": "Ag", "relative_intensity": null, "raman_active": true, "kinetic_energy": "Ca 60%, S 30%"}, {"frequency_cm-1": 170, "symmetry": "B1u (∥ c)", "relative_intensity": 60, "raman_active": false, "kinetic_energy": "S 61%, Ca 32%"}, {"frequency_cm-1": 171, "symmetry": "B2g", "relative_intensity": null, "raman_active": true, "kinetic_energy": "Ca 62%, S 27%"}, {"frequency_cm-1": 177, "symmetry": "B3u (∥ a)", "relative_intensity": 12, "raman_active": false, "kinetic_energy": "S 62%, Ca 34%"}, {"frequency_cm-1": 182, "symmetry": "B2g", "relative_intensity": null, "raman_active": true, "kinetic_energy": "Ca 58%, S 41%"}, {"frequency_cm-1": 183, "symmetry": "Ag", "relative_intensity": null, "raman_active": true, "kinetic_energy": "S 66%, Ca 31%"}, {"frequency_cm-1": 192, "symmetry": "B3u (∥ a)", "relative_intensity": 20, "raman_active": false, "kinetic_energy": "Ca 58%, S 29%"}, {"frequency_cm-1": 193, "symmetry": "Au", "relative_intensity": null, "raman_active": false, "kinetic_energy": "S 86%", "motion": "stretches Lu–S"}, {"frequency_cm-1": 193, "symmetry": "B1u (∥ c)", "relative_intensity": 4, "raman_active": false, "kinetic_energy": "Ca 73%, S 17%"}, {"frequency_cm-1": 194, "symmetry": "B2g", "relative_intensity": null, "raman_active": true, "kinetic_energy": "S 48%, Ca 43%"}, {"frequency_cm-1": 195, "symmetry": "B1u (∥ c)", "relative_intensity": 12, "raman_active": false, "kinetic_energy": "S 76%", "motion": "stretches Lu–S"}, {"frequency_cm-1": 197, "symmetry": "B1g", "relative_intensity": null, "raman_active": true, "kinetic_energy": "S 86%", "motion": "stretches Lu–S"}, {"frequency_cm-1": 200, "symmetry": "B3g", "relative_intensity": null, "raman_active": true, "kinetic_energy": "S 86%", "motion": "stretches Lu–S"}, {"frequency_cm-1": 201, "symmetry": "B2u (∥ b)", "relative_intensity": 100, "raman_active": false, "kinetic_energy": "S 77%", "motion": "stretches Lu–S"}, {"frequency_cm-1": 202, "symmetry": "Ag", "relative_intensity": null, "raman_active": true, "kinetic_energy": "S 44%, Ca 32%, Lu 24%"}, {"frequency_cm-1": 204, "symmetry": "B3u (∥ a)", "relative_intensity": 73, "raman_active": false, "kinetic_energy": "S 62%, Lu 22%, Ca 15%", "motion": "stretches Lu–S"}, {"frequency_cm-1": 207, "symmetry": "Au", "relative_intensity": null, "raman_active": false, "kinetic_energy": "S 87%", "motion": "stretches Lu–S"}, {"frequency_cm-1": 209, "symmetry": "B2g", "relative_intensity": null, "raman_active": true, "kinetic_energy": "S 88%", "motion": "stretches Lu–S"}, {"frequency_cm-1": 211, "symmetry": "B2u (∥ b)", "relative_intensity": 3, "raman_active": false, "kinetic_energy": "S 93%", "motion": "stretches Lu–S"}, {"frequency_cm-1": 211, "symmetry": "Ag", "relative_intensity": null, "raman_active": true, "kinetic_energy": "S 53%, Ca 37%"}, {"frequency_cm-1": 215, "symmetry": "Ag", "relative_intensity": null, "raman_active": true, "kinetic_energy": "S 88%", "motion": "stretches Lu–S"}, {"frequency_cm-1": 216, "symmetry": "B3g", "relative_intensity": null, "raman_active": true, "kinetic_energy": "S 92%", "motion": "stretches Lu–S"}, {"frequency_cm-1": 216, "symmetry": "B1g", "relative_intensity": null, "raman_active": true, "kinetic_energy": "S 95%", "motion": "stretches Lu–S"}, {"frequency_cm-1": 222, "symmetry": "B1u (∥ c)", "relative_intensity": 22, "raman_active": false, "kinetic_energy": "S 88%", "motion": "stretches Lu–S"}, {"frequency_cm-1": 229, "symmetry": "B3u (∥ a)", "relative_intensity": 2, "raman_active": false, "kinetic_energy": "S 92%", "motion": "stretches Lu–S"}, {"frequency_cm-1": 236, "symmetry": "B3g", "relative_intensity": null, "raman_active": true, "kinetic_energy": "S 99%", "motion": "stretches Lu–S"}, {"frequency_cm-1": 237, "symmetry": "B1u (∥ c)", "relative_intensity": 0, "raman_active": false, "kinetic_energy": "S 95%", "motion": "stretches Lu–S"}, {"frequency_cm-1": 237, "symmetry": "B2g", "relative_intensity": null, "raman_active": true, "kinetic_energy": "S 96%", "motion": "stretches Lu–S"}, {"frequency_cm-1": 237, "symmetry": "Ag", "relative_intensity": null, "raman_active": true, "kinetic_energy": "S 90%", "motion": "stretches Lu–S"}, {"frequency_cm-1": 238, "symmetry": "B1g", "relative_intensity": null, "raman_active": true, "kinetic_energy": "S 99%", "motion": "stretches Lu–S"}, {"frequency_cm-1": 238, "symmetry": "B2u (∥ b)", "relative_intensity": 30, "raman_active": false, "kinetic_energy": "S 88%", "motion": "stretches Lu–S"}, {"frequency_cm-1": 241, "symmetry": "Au", "relative_intensity": null, "raman_active": false, "kinetic_energy": "S 96%", "motion": "stretches Lu–S"}, {"frequency_cm-1": 242, "symmetry": "B3u (∥ a)", "relative_intensity": 8, "raman_active": false, "kinetic_energy": "S 88%", "motion": "stretches Lu–S"}, {"frequency_cm-1": 243, "symmetry": "B2u (∥ b)", "relative_intensity": 8, "raman_active": false, "kinetic_energy": "S 97%", "motion": "stretches Lu–S"}, {"frequency_cm-1": 247, "symmetry": "Au", "relative_intensity": null, "raman_active": false, "kinetic_energy": "S 88%", "motion": "stretches Lu–S"}, {"frequency_cm-1": 248, "symmetry": "B3u (∥ a)", "relative_intensity": 3, "raman_active": false, "kinetic_energy": "S 92%", "motion": "stretches Lu–S"}, {"frequency_cm-1": 249, "symmetry": "B1g", "relative_intensity": null, "raman_active": true, "kinetic_energy": "S 89%", "motion": "stretches Lu–S"}, {"frequency_cm-1": 250, "symmetry": "B3g", "relative_intensity": null, "raman_active": true, "kinetic_energy": "S 90%", "motion": "stretches Lu–S"}, {"frequency_cm-1": 257, "symmetry": "B2g", "relative_intensity": null, "raman_active": true, "kinetic_energy": "S 93%", "motion": "stretches Lu–S"}, {"frequency_cm-1": 263, "symmetry": "Ag", "relative_intensity": null, "raman_active": true, "kinetic_energy": "S 86%", "motion": "stretches Lu–S"}, {"frequency_cm-1": 269, "symmetry": "B2g", "relative_intensity": null, "raman_active": true, "kinetic_energy": "S 94%", "motion": "stretches Lu–S"}, {"frequency_cm-1": 270, "symmetry": "Ag", "relative_intensity": null, "raman_active": true, "kinetic_energy": "S 95%", "motion": "stretches Lu–S"}, {"frequency_cm-1": 270, "symmetry": "B1u (∥ c)", "relative_intensity": 7, "raman_active": false, "kinetic_energy": "S 86%", "motion": "stretches Lu–S"}, {"frequency_cm-1": 288, "symmetry": "B1u (∥ c)", "relative_intensity": 0, "raman_active": false, "kinetic_energy": "S 96%", "motion": "stretches Lu–S"}, {"frequency_cm-1": 299, "symmetry": "B3u (∥ a)", "relative_intensity": 5, "raman_active": false, "kinetic_energy": "S 86%", "motion": "stretches Lu–S"}, {"frequency_cm-1": 300, "symmetry": "B3u (∥ a)", "relative_intensity": 0, "raman_active": false, "kinetic_energy": "S 92%", "motion": "stretches Lu–S"}, {"frequency_cm-1": 304, "symmetry": "B1u (∥ c)", "relative_intensity": 0, "raman_active": false, "kinetic_energy": "S 96%", "motion": "stretches Lu–S"}, {"frequency_cm-1": 309, "symmetry": "B2g", "relative_intensity": null, "raman_active": true, "kinetic_energy": "S 89%", "motion": "stretches Lu–S"}, {"frequency_cm-1": 314, "symmetry": "Ag", "relative_intensity": null, "raman_active": true, "kinetic_energy": "S 99%", "motion": "stretches Lu–S"}, {"frequency_cm-1": 316, "symmetry": "B2g", "relative_intensity": null, "raman_active": true, "kinetic_energy": "S 81%", "motion": "stretches Lu–S"}, {"frequency_cm-1": 318, "symmetry": "B3u (∥ a)", "relative_intensity": 5, "raman_active": false, "kinetic_energy": "S 91%", "motion": "stretches Lu–S"}, {"frequency_cm-1": 321, "symmetry": "Ag", "relative_intensity": null, "raman_active": true, "kinetic_energy": "S 96%", "motion": "stretches Lu–S"}, {"frequency_cm-1": 325, "symmetry": "B2g", "relative_intensity": null, "raman_active": true, "kinetic_energy": "S 95%", "motion": "stretches Lu–S"}, {"frequency_cm-1": 331, "symmetry": "B1u (∥ c)", "relative_intensity": 0, "raman_active": false, "kinetic_energy": "S 81%", "motion": "stretches Lu–S"}]}, "ground_state": {"method": "r²SCAN", "program": "dft", "energy_above_hull_meV_per_atom": 0, "magnetic_order": "none"}, "notes_on_the_results": {"notes": ["The Born charges, as means over directions and each element's atoms, are 2.69 for Ca, 3.64 for Lu and −2.49 for S. A line's dipole needn't follow from the mean Born charges, since their principal values run from 2.66 to 4.21 for Lu and from −3.02 to −1.79 for S.", "The remaining notes are on the crystal's structure and ground state.", "Learned potentials relaxed some other structures of this formula and put them higher, and DFT didn't calculate them, so one may still be lower."]}, "run_times": {"this_property": ["r²SCAN DFPT Γ-point phonons, permittivity and Born charges with their ground state (28 atoms, 32 k-points, further k-points of its own for the field's response): 2.0 min on 16 vCPUs (AMD EPYC)."]}}